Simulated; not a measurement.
{"formula": "CuGaSe2", "space_group": "I-42d", "property": "the electronic and static permittivities, Born charges and optical vibrations at Γ", "method": {"name": "the dielectric response, starting from the crystal as relaxed in HSE06", "program": "our DFT code", "run_in": "HSE06", "as_run": ["Our DFT code calculated the response to a field and the vibrations at Γ by perturbation theory in HSE06, for the relaxed crystal. The force constants come from a coarser k-mesh than usual, and are corrected by the change that r²SCAN shows between the two."], "by_quantity": ["birefringence: HSE06, of the electrons alone, at long wavelengths; in size", "refractive index: HSE06, of the electrons alone, at long wavelengths"], "in_general": "Perturbation theory gives the electronic permittivity and, except in most magnets, the Born charges. Where it can't take the ground state's functional, another stands in. Harmonic vibrations give the ions' part. Against measurements, r²SCAN's electronic permittivity was typically 5% off (HSE06's 2%), at worst 31% high or 66% low, and the top frequency 3%. Across 120 crystals, r²SCAN's static permittivity was typically 4% off below 20, and 21% above. Our DFT code gives the electrons' response and force constants. A repeat uses VASP. Our own scripts take slopes where runs give only forces or Berry phases, impose symmetry and sum rules, find the modes, and apply Gonze and Lee's formulas."}, "notes": ["Our DFT code calculated the response to a field and the vibrations at Γ by perturbation theory in HSE06, for the relaxed crystal. The force constants come from a coarser k-mesh than usual, and are corrected by the change that r²SCAN shows between the two."], "structure": {"cell": {"a": 5.648, "c": 11.113}, "sites": [["Cu", "4a", 0, 0, 0], ["Ga", "4b", 0, 0, 0.5], ["Se", "8d", 0.2513, 0.25, 0.125]], "relaxed_in": "HSE06", "starting_structure": "a measured one from the Crystallography Open Database"}, "values": {"electronic_permittivity": 7.61, "static_permittivity": 10.0, "refractive_index": 2.758, "birefringence": 0.011, "lowest_optical_vibration_at_Γ_in_cm⁻¹": 64, "highest_vibration_at_Γ_without_the_longitudinal_shift_in_cm⁻¹": 248, "highest_vibration_at_Γ_with_the_longitudinal_shift_in_cm⁻¹": 269}, "notes_on_the_results": {"notes": ["Electronic permittivity ε∞, with the ions held: 7.59 in the plane of a and b and 7.65 along c, with a mean of 7.61. Well below the gap and above the vibrations, the mean gives a refractive index of 2.758, and the birefringence is 0.011, with the higher index for a field along c.", "Born charges in e, as means over directions: Cu +0.89, Ga +2.70, Se −1.80 (principal values −2.52, −1.57 and −1.31).", "Static permittivity, with the ions free and the cell held: 9.70 in the plane of a and b and 10.5 along c, with a mean of 9.95. Of the 2.35 that the ions add to the mean, 0.57 comes from the vibration at 241 cm⁻¹ (kinetic energy 55% Se and 45% Ga), 0.49 from that at 245 cm⁻¹ (62% Ga and 37% Se) and 0.49 from that at 244 cm⁻¹ (59% Se and 40% Ga). The lowest vibration that adds 0.1 or more is at 149 cm⁻¹ (65% Cu, 19% Se and 17% Ga), and adds 0.11. The polar vibrations' mean frequency, weighted by what each adds and taken over inverse squares, is 215 cm⁻¹. That leaves out those under 149 cm⁻¹, which together add only 0.09.", "Optical vibrations at Γ, without the longitudinal shift, in cm⁻¹: 64* (×2), 83*, 90, 98* (×2), 149* (×2), 173, 174, 182, 184*, 184* (×2), 205, 241* (×2), 244*, 245* (×2), 248. Those marked * are infrared-active. The lowest one's kinetic energy is 56% Cu and 36% Se, and the highest one's 57% Ga and 42% Se. With the field that a long polar wave brings, the highest frequency in any direction is 269 cm⁻¹, and that vibration's kinetic energy is 52% Se and 47% Ga."]}, "run_times": {"this_calculation": ["Our DFT code, HSE06 DFPT Γ-point phonons with their ground state (8 atoms, 32 k-points): 7.0 min on 16 vCPUs (Intel Xeon).", "Our DFT code, r²SCAN DFPT Γ-point phonons with their ground state (8 atoms, 32 k-points): 2.6 min on 4 vCPUs (Intel Xeon).", "Our DFT code, r²SCAN DFPT Γ-point phonons with their ground state (8 atoms, 245 k-points): 4.0 min on 16 vCPUs (AMD EPYC).", "Our DFT code, HSE06 single point (8 atoms, 75 k-points): 84 s on 16 vCPUs (Intel Xeon).", "Our DFT code, HSE06 DFPT permittivity and Born charges with their ground state, 2 runs (8 atoms): 5.5 min (75 k-points) and 12 min (6×6×6 k-mesh, 10×10×10 k-mesh for the field's response in a reduced basis, 3×3×3 k-mesh for the exact exchange in that response) on 32 vCPUs (AMD EPYC).", "Together these used 13 vCPU-hours."]}}